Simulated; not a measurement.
{"title": "On bare amorphous HfO₂, BF₃ hands one F to one Hf atom, while the rest of it bonds to an O atom", "sort": "barrier of a ligand's transfer to an oxide", "process": "A model of a step in thermal atomic layer etching. Materials and reagents are varied systematically, so this pair needn't be a known or workable etch.", "equation": "O* + BF₃ → O–BF₂* + F*", "notation": "A star marks what is bound to the surface. Each gas is the one written molecule, though some would condense or form dimers, as those of Al and Ga do strongly.", "surface": "bare amorphous HfO₂. The reacting atom is one of the top Hf atoms, chosen for its low coordination. It starts with 5 O as neighbours. Only paths that hand the ligand to that atom were searched.", "series": [{"series": "On oxides, BF₃ hands one F to a metal atom, while the rest of it bonds to an O atom", "what_changes": "the surface", "here": "bare amorphous HfO₂"}, {"series": "On bare amorphous HfO₂, a reagent hands one F to one Hf atom, while the rest of it bonds to an O atom", "what_changes": "the reagent", "here": "BF₃"}], "method": {"slab": "The slab was cut from a glass that the learned potential PET-MAD-S 1.6 quenched from the melt, and that r²SCAN+rVV10 relaxed to zero stress. Its lower part is held, and carries three split water molecules. That potential placed the water, and annealed the slab, and r²SCAN+rVV10 then chose among several forms. For this record DFT relaxed all but the 49 held atoms of the slab's 93 (Hf₂₈H₆O₅₉), in a periodic cell of 11.05 by 10.82 Å at 92° (1.19 nm²) that is 27.5 Å high.", "dft": "Plane-wave PAW DFT, with a cutoff of 570 eV (around which the plane waves fade out), the Γ point alone, Gaussian smearing of 0.02 eV and a dipole correction. Each gas is one molecule in a box, at the same cutoff. Structures were converged on r²SCAN+rVV10's own forces, to 0.03 eV/Å unless a doubt says otherwise, by our optimiser, in which a learned potential only chooses the next point. Each energy is then a single point with a search for lower electronic states, magnetic ones included. The values in HSE06-D3(BJ), rev-vdW-DF2, RPBE and ωB97M-V are such single points on r²SCAN+rVV10's structures, and not those methods' own minima or saddles. RPBE has no dispersion term, so can put a state that dispersion binds, as it does a large adsorbed molecule, far too high.", "search": "Paths were searched with the potential PET-MAD (PET-MAD-S 1.6, learned from r²SCAN without spin), with D3(BJ) added. From 24 choices of reacting atoms it relaxed 193 poses with the bonds half made, tried to climb from 13 of them to saddles, and drove the bonds from 20 other starts, and found 28 paths, repeats included. The choices were of these sorts: B goes to a bridging O of the same Hf atom; B goes to a bridging O that isn't bonded to that Hf atom. One of the lowest paths was then tried in DFT. A lower path, or another reaction altogether, may exist. Any barrier between the gas and the path's start wasn't searched for in DFT.", "zero_point_terms": "They are harmonic, from the vibrations of 13 atoms at and around the reacting bonds, with all the others held."}, "known_errors": ["This sort of step hasn't been checked against measurements on surfaces.", "A search with twice the effort and another seed led DFT to a highest saddle or a product over 0.1 eV lower in 8 of 28 repeated cases (by up to 1.19 eV), and to another sort of outcome in 3. On bare oxides alone, it found a lower one in 4 of 7. A finer k-mesh changed 14 cases' energies by 0.003 eV on average (0.4% of their mean size), and by at most 0.01.", "Molecules and crystals passed our check of the changes between like cases, against measured or tabulated enthalpies, which include the vibrations that these energies lack. r²SCAN+rVV10's mean errors, with their shares of the enthalpies' mean size, were 0.17 eV (5%) for 19 sublimations of halides, 0.10 eV (9%) for 13 gaseous dimers and adducts, 0.31 eV (33%) for 9 gas reactions that each exchange two to four F for Cl (half of it from InF₃ alone) and 0.33 eV (35%) for 4 reactions that form gaseous acetylacetonates. In the first two groups its values mostly lie above the enthalpies. On r²SCAN+rVV10's structures the four shares were 4, 8, 50 and 52% in HSE06-D3(BJ); 11, 10, 39 and 46% in rev-vdW-DF2; 43, 42, 41 and 53% in RPBE; 4, 5, 35 and 24% in ωB97M-V.", "Energies are electronic ones, extrapolated to no smearing, with no zero-point, thermal or entropy terms and no spin–orbit coupling. They hold for this slab and coverage, and the slab's size wasn't varied for this case.", "Products in which the halogen has also taken the site of one of the surface's O weren't sought, so the series leave out the few that turned up. "], "doubts": ["This is one patch of 1.2 nm² of one glass, whose sites differ from each other and from other patches'.", "Some of these results are doubtful; see the notes after them."], "reacting_bonds": {"site_and_mechanism": "B goes to a bridging O that isn't bonded to that Hf atom", "bonds_to_form": ["F95–Hf84", "B94–O82"], "bonds_to_break": ["B94–F95"]}, "outcome": "No barrier was found along this path. DFT followed it downhill to the reacted state. It starts 0.33 eV below the reactants apart, with the gas's nearest atom 3.1 Å from one of the surface's. The gas can also stay whole, as the adsorbed complex, and the barrier from that is unknown.", "values": [{"quantity": "barrier from the path's start to its end", "definition": "No saddle was found, in r²SCAN+rVV10. The other methods didn't test that.", "eV": {"r²SCAN+rVV10": 0.0}}, {"quantity": "adsorption energy", "definition": "The energy of the adsorbed complex less that of the reactants apart. It's negative where the gas binds. That state is a chemically bound adduct, with B94–O72 formed. Only places near the reacting sites were searched.", "eV": {"r²SCAN+rVV10": -2.42, "HSE06-D3(BJ)": -2.31, "rev-vdW-DF2": -2.05, "RPBE": -1.29, "ωB97M-V": -2.44}, "agreement": "The slab's 4 methods with dispersion agree on the sign, and span 0.39 eV, or 16% of r²SCAN+rVV10's value. RPBE, without dispersion, has the same sign as r²SCAN+rVV10.", "zero_point_term_to_add_eV": {"r²SCAN+rVV10": 0.03}}, {"quantity": "reaction energy", "definition": "The energy of the path's end less that of the reactants apart. It's negative where the step releases energy. The product is the minimum in which this path ends, and may not be the lowest.", "eV": {"r²SCAN+rVV10": -2.73, "HSE06-D3(BJ)": -2.7, "rev-vdW-DF2": -2.43, "RPBE": -1.78, "ωB97M-V": -2.78}, "agreement": "The slab's 4 methods with dispersion agree on the sign, and span 0.35 eV, or 13% of r²SCAN+rVV10's value. RPBE, without dispersion, has the same sign as r²SCAN+rVV10.", "zero_point_term_to_add_eV": {"r²SCAN+rVV10": 0.03}}, {"quantity": "reaction energy to the lowest product found", "definition": "The same equation's energy, to the lowest product of a separate search over sites and conformers, which a learned potential proposed and DFT relaxed. No path to that product was calculated. This case's series take this value. Its route or site: B goes to a bridging O that isn't bonded to that Hf atom. In it O82 is bonded to B94, Hf74 and Hf64; Hf84 is bonded to F97, O68, O81, O83, O78 and O54; B94 is bonded to F96, O82, O75 and F95; F97 is bonded to Hf84.", "eV": {"r²SCAN+rVV10": -3.52, "HSE06-D3(BJ)": -3.45, "rev-vdW-DF2": -3.04, "RPBE": -2.01, "ωB97M-V": -3.58}, "agreement": "The slab's 4 methods with dispersion agree on the sign, and span 0.54 eV, or 15% of r²SCAN+rVV10's value. RPBE, without dispersion, has the same sign as r²SCAN+rVV10."}], "states": {"about": "All of these are r²SCAN+rVV10's, unless a key names another method. An atom's number is its place in the cell, and a bonded neighbour is any atom within about 1.3 times the sum of the covalent radii, which at a saddle can be a mere contact. Energies count from the surface before the step, with any arriving gas far away. Stiff vibrations are the harmonic ones above 1300 cm⁻¹, of the atoms around the reacting bonds alone. A slab's gap and edges are those of the whole thin slab at its k-points, surface states and underside included, so they aren't the material's own. Where a molecule has no bound empty level, its LUMO is a state of its box. The dipole is the whole cell's, and is positive where its positive end is on top.", "in_order": [{"state": "the surface before the step", "is": "a minimum", "bonded_neighbours_Å": {"O82": "Hf64 1.97, Hf74 2.01", "Hf84": "O68 2.01, O83 2.01, O54 2.02, O81 2.06, O78 2.22"}, "bader_charges_e": {"O82": -1.26, "Hf84": 2.67}, "gap_eV": {"r²SCAN+rVV10": 4.29, "HSE06-D3(BJ)": 5.35}, "band_edges_from_the_vacuum_eV": {"r²SCAN+rVV10": {"highest_filled": -7.09, "lowest_empty": -2.8}, "HSE06-D3(BJ)": {"highest_filled": -7.79, "lowest_empty": -2.43}}, "dipole_e_Å": -0.37}, {"state": "the arriving gas", "is": "a molecule of BF₃", "lengths_Å": {"B94–F95": 1.31}, "stiff_vibrations_per_cm": [1461, 1462], "bonded_neighbours_Å": {"B94": "F96 1.31, F95 1.31, F97 1.31", "F95": "B94 1.31"}, "bader_charges_e": {"B94": 2.51, "F95": -0.83}, "homo_lumo_gap_eV": {"r²SCAN+rVV10": 10.21, "HSE06-D3(BJ)": 11.24}}, {"state": "the adsorbed complex", "is": "a minimum off the path, the lowest that was found with the gas whole, which may lie at another site", "energy_eV": -2.42, "lengths_Å": {"B94–F95": 1.36, "F96–Hf79": 2.08, "B94–O72": 1.44}, "stiff_vibrations_per_cm": [1302], "bonded_neighbours_Å": {"O72": "B94 1.44, Hf55 2.11, Hf74 2.12", "Hf79": "O51 1.98, O75 2.05, O78 2.12, O65 2.15, O53 2.17, F96 2.08", "B94": "F97 1.34, F95 1.36, F96 1.62, O72 1.44", "F95": "B94 1.36", "F96": "B94 1.62, Hf79 2.08"}, "bader_charges_e": {"O72": -1.49, "Hf79": 2.71, "B94": 2.5, "F95": -0.86, "F96": -0.81, "sum over the atoms from the gas": -0.02}, "gap_eV": {"r²SCAN+rVV10": 4.31, "HSE06-D3(BJ)": 5.4}, "dipole_e_Å": -0.77, "other_bonds_since_the_reactants": "O72–B94 and Hf79–F96 formed"}, {"state": "the path's start", "is": "no minimum, but the point from which DFT's free relaxation began, as the potential's search placed it", "energy_eV": -0.33, "lengths_Å": {"F95–Hf84": 3.9, "B94–O82": 3.1, "B94–F95": 1.32}}, {"state": "the path's end", "is": "a minimum", "energy_eV": -2.73, "lengths_Å": {"F95–Hf84": 1.91, "B94–O82": 1.35, "B94–F95": 3.5}, "stiff_vibrations_per_cm": [1374, 1447], "bonded_neighbours_Å": {"O82": "B94 1.35, Hf64 2.22, Hf74 2.23", "Hf84": "F95 1.91, O68 2.05, O81 2.07, O83 2.16, O78 2.20, O54 2.25", "B94": "F97 1.32, F96 1.33, O82 1.35", "F95": "Hf84 1.91"}, "bader_charges_e": {"O82": -1.54, "Hf84": 2.75, "B94": 2.48, "F95": -0.71, "sum over the atoms from the gas": 0.08}, "gap_eV": {"r²SCAN+rVV10": 4.39, "HSE06-D3(BJ)": 5.49}, "dipole_e_Å": -0.67}]}, "structures": {"about": "Positions in Å of the reacting groups and the atoms that hold them, with the vacuum along +z. The minima and saddles are r²SCAN+rVV10's. The slab is periodic in its plane, so two bonded atoms may be printed a cell apart.", "the path's start": "O54 0.50 6.81 13.91; Hf64 2.32 10.17 14.94; O68 3.05 8.14 14.27; Hf74 4.62 11.87 16.35; O78 0.86 4.96 15.83; O81 3.36 5.31 15.56; O82 3.11 10.59 16.71; O83 1.00 8.46 15.93; Hf84 1.97 6.80 15.30; B94 2.89 9.25 19.50; F95 2.89 8.09 18.87; F96 4.02 9.85 19.77; F97 1.76 9.74 19.94", "the path's end": "O54 0.47 6.85 13.94; Hf64 2.27 10.08 14.76; O68 3.08 8.13 14.26; Hf74 4.72 12.07 16.18; O78 0.97 4.95 15.83; O81 3.43 5.23 15.17; O82 3.08 10.67 16.75; O83 1.03 8.64 15.80; Hf84 2.11 6.80 15.48; B94 2.68 10.51 18.03; F95 2.81 7.11 17.23; F96 3.51 10.92 18.99; F97 1.51 10.03 18.38"}, "notes_on_the_results": {"doubts": ["In the adsorbed complex a ligand has all but passed to another Hf atom, so the adsorption energy includes most of its transfer."]}, "run_times": ["search for a molecule's low forms with the learned potential OrbMol-v2 (4 atoms): 14 s on 8 vCPUs (AMD EPYC).", "search for the step's paths with the learned potential PET-MAD and D3(BJ) (97 atoms): 2,977 s on 16 vCPUs (AMD EPYC).", "r²SCAN+rVV10 relaxation, with the learned potential PET-MAD choosing the steps, 5 runs (93 to 97 atoms): 51 to 197 s each on 16 vCPUs (AMD EPYC, Intel Xeon).", "r²SCAN+rVV10 single point, with a search for lower electronic states, 7 runs (93 to 97 atoms): 85 to 269 s each on 16 vCPUs (AMD EPYC, Intel Xeon, Intel Xeon 6975P-C).", "r²SCAN+rVV10 relaxation of a molecule in the DFT code, with the learned potential PET-MAD choosing the steps (4 atoms): 31 s on 8 vCPUs (AMD EPYC).", "r²SCAN+rVV10 single point of a molecule in the DFT code, with a search for lower electronic states (4 atoms): 25 s on 8 vCPUs (AMD EPYC).", "r²SCAN+rVV10 search for saddles and their ends in the DFT code, with the learned potential PET-MAD choosing the steps (97 atoms): 247 s on 16 vCPUs (AMD EPYC).", "search for the lowest product with the learned potential PET-MAD and D3(BJ) (97 atoms): 392 s on 16 vCPUs (AMD EPYC).", "rev-vdW-DF2 single point, with a search for lower electronic states, 2 runs (93 to 97 atoms): 45 to 64 s each on 16 vCPUs (AMD EPYC).", "RPBE single point, with a search for lower electronic states, 2 runs (93 to 97 atoms): 34 to 40 s each on 16 vCPUs (AMD EPYC).", "HSE06-D3(BJ) single point, with a search for lower electronic states (97 atoms): 22 s on one H100.", "ωB97M-V single point, with a search for lower electronic states (97 atoms): 47 s on one H100.", "rev-vdW-DF2 single point of a molecule in the DFT code, with a search for lower electronic states (4 atoms): 20 s on 8 vCPUs (AMD EPYC).", "RPBE single point of a molecule in the DFT code, with a search for lower electronic states (4 atoms): 12 s on 8 vCPUs (AMD EPYC).", "HSE06-D3(BJ) single point of a molecule in the DFT code, with a search for lower electronic states (4 atoms): 18 s on 8 vCPUs (AMD EPYC).", "ωB97M-V single point of a molecule in the DFT code, with a search for lower electronic states (4 atoms): 55 s on 8 vCPUs (AMD EPYC).", "HSE06-D3(BJ) single point, with a search for lower electronic states (93 atoms): 19 s on one H200.", "ωB97M-V single point, with a search for lower electronic states (93 atoms): 39 s on one H200.", "rev-vdW-DF2 single points on 2 structures in the DFT code, with a search for lower electronic states (97 atoms): 124 s on 16 vCPUs (AMD EPYC).", "RPBE single points on 2 structures in the DFT code, with a search for lower electronic states (97 atoms): 114 s on 16 vCPUs (AMD EPYC).", "HSE06-D3(BJ) single points on 2 structures in the DFT code, with a search for lower electronic states (97 atoms): 43 s on one H100.", "ωB97M-V single points on 2 structures in the DFT code, with a search for lower electronic states (97 atoms): 106 s on one H100.", "r²SCAN+rVV10 force constants by finite differences in the DFT code, 3 runs (93 to 97 atoms): 550 to 1,480 s each on 16 vCPUs (AMD EPYC, Intel Xeon).", "r²SCAN+rVV10 force constants by finite differences in the DFT code (4 atoms): 104 s on 8 vCPUs (AMD EPYC)."]}